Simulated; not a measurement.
{"formula": "Rb2TlGaF6", "space_group": "Fm-3m", "property": "band gap", "method": {"name": "HSE06, without phonons or spin–orbit coupling, but for the values that name the coupling", "program": "dft", "known_error": "In our tests on ten halides of Tl or Pb, HSE06 without spin–orbit coupling missed the measured gap by 0.3 eV on average, either way."}, "notes": ["The change that spin–orbit coupling makes to the gap is from HSE06 made self-consistent with it.", "In our tests on five halides of Tl or Pb, HSE06's gap with the coupling was 0.4 to 1.0 eV narrower than the measured one."], "caution": "The crystal's structure or ground state is in some doubt; see the notes after the results.", "structure": {"cell": {"a": 9.012}, "sites": [["Rb", "8c", 0.25, 0.25, 0.25], ["Tl", "4a", 0, 0, 0], ["Ga", "4b", 0.5, 0.5, 0.5], ["F", "24e", 0.2897, 0, 0]], "relaxed_in": "r²SCAN", "starting_structure": "a calculated one from the Materials Project"}, "values": {"band_gap_eV": 5.69, "gap_type": "indirect", "valence_top_at": "X", "conduction_bottom_at": "L", "least_direct_gap_eV": 6.15, "least_direct_gap_at": "L", "band_gap_with_spin_orbit_eV": 5.48, "least_direct_gap_with_spin_orbit_eV": 5.94}, "ground_state": {"method": "r²SCAN", "program": "dft", "energy_above_hull_meV_per_atom": 17, "band_gap_eV": 4.98, "band_gap_with_spin_orbit_eV": 4.76, "magnetic_order": "none"}, "notes_on_the_results": {"notes": ["The remaining notes are on the crystal's structure and ground state.", "Another structure of this formula, one built by analogy with a form of Rb₂KGaF₆, in space group I4/m, lies 17 meV per atom below the crystal."]}, "run_times": {"this_property": ["HSE06 single point with band energies, 3 runs (10 atoms, 3×3×3 k-mesh): from 6 s (bands at 1 k-point) to 8 s (bands at 2 k-points) on 16 vCPUs (AMD EPYC), summing to 22 s.", "HSE06+SOC single point with band energies (10 atoms, 3×3×3 k-mesh, bands at 2 k-points): 38 s on 16 vCPUs (AMD EPYC).", "Together these used 16 vCPU-minutes."]}}